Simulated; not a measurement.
{"formula": "Sr2Ca6Ir", "space_group": "Fm-3m", "property": "orbital make-up of the electronic states", "method": {"name": "r²SCAN, with Löwdin's projections of the states", "program": "our DFT code", "known_error": "In our tests on 61 crystals, our DFT code and VASP agreed within 0.05 eV on a centre and 1 point on a share nine times in ten, but another choice of orbitals often changes a share by 10 to 60% of itself, and typically moves a centre by 0.1 eV, or by 0.3 for an early metal's d and 0.7 for a metal's p."}, "notes": ["Our DFT code projects the states on free atoms' orbitals, made orthogonal by Löwdin's method, and our own script averages over energy, so counts and shares are approximate.", "A shell's centre is the mean energy of the middle 80% of its filled states, over all its element's atoms, and its marks are the means around their 10% and 90% points. Its count includes its share of the bonds, so a formally empty shell has one too.", "Energies are from the Fermi level, and states are counted down to −12 eV. A shell may have gaps between its marks, so its centre is a mean and needn't be a level. Weight in a distant band can pull a mark far out, and the centre too.", "Densities of states are of both spins, and are converged to about 5%, except beside narrow peaks and in dips. Those at the Fermi level are averaged over about 0.1 eV, so beside a steep edge they take in its tail.", "The rest of the states lies in shells that aren't named, such as most elements' outer s, or in no orbital, as between the atoms. Most metals' empty p shells aren't projected on, so their neighbours' counts and shares take in part of that weight.", "The empty d shells of Sr and Ca are projected on for the shares, and not for the counts.", "The d shells of Sr and Ca are wide enough to take in part of the neighbours' states, so their weight at the Fermi level can be too high.", "These states are calculated without spin–orbit coupling, which would split Ir 5d."], "caution": "The crystal's structure or ground state is in some doubt; see the notes after the results.", "structure": {"cell": {"a": 11.437}, "sites": [["Sr", "8c", 0.25, 0.25, 0.25], ["Ca", "24e", 0.2421, 0, 0], ["Ir", "4a", 0, 0, 0]], "relaxed_in": "r²SCAN", "starting_structure": "a calculated one from the Alexandria database"}, "values": {"filled_shells": {"Ir 5d": {"electrons_per_atom": 9.0, "centre_eV": -2.12, "lower_mark_eV": -2.3, "upper_mark_eV": -1.8}}, "states_at_the_fermi_level_per_eV_per_atom": 0.82, "mean_states_per_eV_per_atom_in_ranges_from_the_fermi_level": {"−1.5 to 0 eV": 0.67, "−0.3 to 0 eV": 0.76, "0 to 0.3 eV": 0.91, "0 to 1.5 eV": 1.07}, "shares_at_the_fermi_level_percent": {"Ca 3d": 41, "Sr 4d": 30, "Ir 5d": 1, "the rest": 27}, "states_at_the_fermi_level_per_eV_per_atom_of_its_element": {"Sr 4d": 1.12, "Ca 3d": 0.5, "Ir 5d": 0.11}}, "ground_state": {"method": "r²SCAN", "program": "our DFT code", "energy_above_hull_meV_per_atom": 17, "magnetic_order": "none", "kind_of_order_is_decided_in_this_method": false}, "notes_on_the_results": {"notes": ["Within 1.5 eV of the Fermi level the density of states, per eV and atom and averaged over about 0.1 eV, is highest (1.55) at the upper end of that range. Within 1.5 eV of the Fermi level it is lowest (0.46) at −0.70 eV.", "The remaining notes are on the crystal's structure and ground state.", "The magnetic order is undecided, since the runs disagree on how the lowest states rank."]}, "run_times": {"this_property": ["Our DFT code, r²SCAN single point with density of states, 2 runs (9 atoms, 6×6×6 k-mesh, 10×10×10 k-mesh for the density of states): 43 s each on 4 vCPUs (AMD EPYC).", "Of these, the runs added for the analysis of the shells (methods run: r²SCAN) used 2.9 vCPU-minutes.", "Of these, the runs added for the analysis of the Fermi level (methods run: r²SCAN) used 2.9 vCPU-minutes.", "A calculation may also rest on runs that weren't added for it."]}}